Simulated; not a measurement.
{"formula": "CsErZnSe3", "space_group": "Cmcm", "property": "point defect", "of": {"defect": "interstitial H"}, "method": {"name": "HSE06 supercell at one k-point, with the atoms held where r²SCAN+rVV10 left them after a search in PBEsol, and corrected for its size", "program": "VASP 6.6.1, with our DFT code for the band gap and the permittivities, and pydefect 0.10.1 for the correction", "known_error": "Hydrogen's levels were 0.09 eV from measured ones on average in eight semiconductors, though in wide gaps it came out deep where a shallow state is also seen."}, "notes": ["Charges from +1 to −1 were calculated, in a supercell of 48 atoms whose images lie 10.0 Å apart. There, at one mean-value k-point, away from Γ, VASP relaxed twelve defect structures with PBEsol, and then, with r²SCAN+rVV10, the best at each charge that the defect held. A relaxation stops, often at its first step in the second functional, once it is predicted to gain under 4 meV more in the first or 8 meV in the second, and that gain is counted. One that runs out of steps may have up to 50 meV left. The size correction (after Kumagai and Oba) uses a static permittivity of 6.7 to 12.3 by axis.", "Only its likeliest places were calculated, so a lower one may have been missed. Only the nearest neighbours are listed, so longer bonds may be left out.", "The remaining notes are on the crystal's structure and ground state.", "Er is calculated as trivalent, with its 4f electrons held in the core, so their moment and levels are left out. Its PAW file is pslibrary's, regenerated with an added f projector that was set by agreement with VASP.", "The gap in r²SCAN+rVV10 is usually too narrow, but the 4f levels that are left out, above all Pr's and Tb's, can really lie inside a wide gap, and make the real one narrower still."], "caution": "Some of these results are doubtful; see the notes after them.", "values": {"host_band_gap_eV": 3.05, "stable_charges": [1, -1], "transition_levels": [{"charges": "+1/-1", "above_valence_band_eV": 1.79, "below_conduction_band_eV": 1.26}]}, "structure": {"cell": {"a": 4.092, "b": 15.799, "c": 10.8}, "sites": [["Cs", "4c", 0, 0.2587, 0.25], ["Er", "4a", 0, 0, 0], ["Zn", "4c", 0, 0.5407, 0.25], ["Se", "4c", 0, 0.946, 0.25], ["Se", "8f", 0, 0.3817, 0.5564]], "relaxed_in": "r²SCAN+rVV10", "starting_structure": "a measured one from the Crystallography Open Database"}, "ground_state": {"method": "r²SCAN+rVV10", "program": "our DFT code", "energy_above_hull_meV_per_atom": 0, "magnetic_order_without_4f_moments": "none"}, "notes_on_the_results": {"notes": ["VASP then ran HSE06 on three of the defect's structures and on the perfect cell, with the atoms held. Those are the states that were stable in r²SCAN or might become so, and the hybrid hasn't tested any other charge. The valence-band top is the perfect cell's highest level, moved by r²SCAN's step from its k-point to the true top, and the gap of 3.0 eV is HSE06's by our DFT code. The 4f electrons of Er are held in the core, so any band edge, level or trapping that they would bring is left out.", "As the Fermi level rises through the gap, the defect's charge goes from +1 to −1. (+1/−1) lies 1.79 eV above the valence-band top and 1.26 eV below the conduction-band bottom. It takes more than one electron at once (negative U), and there the charge 0 lies 0.52 eV higher.", "Counting from the valence-band top, the study from r²SCAN+rVV10's energies, in the same gap, has (+1/−1) at 1.68 eV.", "At a charge of +1, it has 1 Se at 1.48 Å. At a charge of −1, it has 1 Zn at 1.72 Å and 1 Er at 2.16 Å.", "HSE06 often makes so wide a gap too narrow, by a few tenths of an eV or, in the widest, by over 2 eV, so levels may lie further from one edge or both than is given, and one just inside the true gap may be missed."]}, "run_times": {"this_property": ["Our DFT code, r²SCAN single point, 2 runs (12 atoms): 16 s (48 k-points) and 25 s (120 k-points) on 4 vCPUs (Intel Xeon).", "Our DFT code, r²SCAN single point with band energies (12 atoms, 48 k-points, bands at 49 k-points): 9 s on 16 vCPUs (AMD EPYC).", "Our DFT code, r²SCAN single point with band energies (12 atoms, 48 k-points, bands at 8 k-points): 17 s on 4 vCPUs (Intel Xeon).", "Our DFT code, HSE06 single point with band energies (12 atoms, 48 k-points, bands at 1 k-point): 5.4 min on 16 vCPUs (Intel Xeon).", "Our DFT code, r²SCAN single point with band energies (12 atoms, 81 k-points, bands at 4 k-points): 59 s on 4 vCPUs (Intel Xeon).", "Our DFT code, r²SCAN DFPT Γ-point phonons, permittivity and Born charges with their ground state (12 atoms, 81 k-points, 768-point k-mesh for the field's response in a reduced basis): 32 min on 16 vCPUs (Intel Xeon).", "pydefect, finite-size charge corrections, 14 runs: 2 to 4 s each on 4 vCPUs (AMD EPYC), summing to 33 s.", "Its runs, timed or not, include those on the perfect crystal, and the semilocal search for the defect's structures."]}}